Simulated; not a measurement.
{"formula": "La2AlSn2", "space_group": "C2/m", "property": "relaxed structure and formation energy", "method": {"name": "r²SCAN", "program": "dft", "known_error": "On alloys and other crystals with few anions or none in our tests, it missed measured formation enthalpies by 0.05 eV per atom and volumes by 1.5% on average. Its competing phases and elements may have used any of our builds. Put on one zero, their energies agreed within 0.13 meV per atom in nine of ten, but about one magnetic run in fifty ended in another state."}, "notes": ["A learned potential took the relaxation's first steps, and DFT finished it. No distortion of lower symmetry was looked for, except any that an order of spins or orbitals brings, so the crystal may be unstable against one.", "The values with spin–orbit coupling rest on a further run, with no atom moved. All the others leave it out.", "The hull is built from a list of measured and predicted phases of these elements, in the same method. Most of those were relaxed by a learned potential and then loosely by DFT, which in a few left the potential's cell as it was.", "The states at the Fermi level are averaged over about 0.1 eV.", "A label such as La1 counts that element's sites, in the structure's order.", "The formation energy is relative to double hcp La, fcc Al and grey Sn.", "Our list of phases has no other structure of this formula, so none was compared.", "r²SCAN puts grey tin, the reference for Sn, about 0.1 eV per atom too far below white tin, the metal (against the real difference in Mehl et al., arXiv:2010.07168). So a metal's formation energy can be about 0.1 eV too high for each Sn atom, as our fit to measured intermetallics also finds, with a wide scatter. That changes its energy above the hull only where elemental Sn is a competing phase."], "values": {"formation_energy_eV_per_atom": -0.754, "energy_above_hull_meV_per_atom": 26, "cohesive_energy_eV_per_atom": 4.35, "band_gap_eV": 0.0, "states_at_fermi_level_per_eV_per_atom": 0.28, "unenhanced_sommerfeld_coefficient_mJ_per_K2_per_mol_of_atoms": 0.67, "density_g_per_cm3": 6.11, "volume_Å3_per_atom": 29.45, "magnetic_order": "none", "formation_energy_with_spin_orbit_eV_per_atom": -0.758, "band_gap_with_spin_orbit_eV": 0.0, "states_at_fermi_level_with_spin_orbit_per_eV_per_atom": 0.28, "dimensions_of_bonding": 3, "is_polar": false, "nearest_neighbours_Å": {"Al–Sn": 2.68, "La–Al": 3.2}, "neighbours": {"La1": "2 Al at 3.20 Å, 6 Sn at 3.31 to 3.58 Å and 1 La at 3.73 Å", "La2": "4 Al (1 at 3.28, 2 at 3.66 and 1 at 3.84 Å) and 7 Sn at 3.31 to 3.69 Å", "Al": "3 Sn (1 at 2.68 and 2 at 2.70 Å) and 6 La at 3.20 to 3.84 Å", "Sn1": "2 Al at 2.70 Å, 1 Sn at 2.85 Å and 6 La at 3.31 to 3.69 Å", "Sn2": "1 Al at 2.68 Å and 7 La at 3.31 to 3.58 Å"}, "lowest_mixture_of_other_formulas": [{"formula": "LaAlSn", "space_group": "I4_1md", "share_of_atoms": 0.6, "formation_energy_eV_per_atom": -0.687, "structure_is_by_analogy": true}, {"formula": "LaSn", "space_group": "Cmcm", "share_of_atoms": 0.4, "formation_energy_eV_per_atom": -0.919, "structure_is_from": "the Materials Project"}], "energy_above_that_mixture_meV_per_atom": 26}, "structure": {"cell": {"a": 12.029, "b": 4.572, "c": 11.809, "beta": 114.9}, "sites": [["La", "4i", 0.0929, 0, 0.4073], ["La", "4i", 0.3008, 0, 0.8497], ["Al", "4i", 0.4555, 0, 0.2079], ["Sn", "4i", 0.0621, 0, 0.9203], ["Sn", "4i", 0.3497, 0, 0.3675]], "relaxed_in": "r²SCAN", "before_relaxation": {"source": "a calculated one from the Alexandria database", "space_group": "C2/m", "cell": {"a": 11.947, "b": 4.624, "c": 11.921, "beta": 117.92}, "sites": [["La", "4i", 0.0969, 0, 0.4066], ["La", "4i", 0.3006, 0, 0.8479], ["Al", "4i", 0.4551, 0, 0.2072], ["Sn", "4i", 0.0622, 0, 0.9201], ["Sn", "4i", 0.3595, 0, 0.3759]]}}, "notes_on_the_results": {"notes": ["No lower state came from starting with parallel or opposed spins.", "It has no gap, as the valence and conduction bands overlap, by at least 0.22 eV.", "With spin–orbit coupling it has no gap, as the valence and conduction bands overlap by at least 0.19 eV. Without it there is none, as they overlap by at least 0.22 eV. The two overlaps come from different k-points, so a change in them needn't all be the coupling's."]}, "run_times": {"relaxation_and_ground_state": ["The learned potential PET-MAD, first guess at the structure, which DFT may not use (10 atoms): 12 s on 4 vCPUs (AMD EPYC).", "r²SCAN single point, 4 runs (10 atoms): from 12 s (128 k-points, light settings) to 21 s (40 k-points, spin-polarised) on 4 vCPUs (AMD EPYC), summing to 62 s.", "r²SCAN single point, 9 runs: from 12 s (10 atoms, 120 k-points, spin-polarised, light settings) to 24 s (20 atoms, 72 k-points, spin-polarised, light settings) on 16 vCPUs (AMD EPYC), summing to 2.4 min.", "r²SCAN relaxation (10 atoms, 128 k-points, 7 steps): 17 s on 16 vCPUs (AMD EPYC).", "r²SCAN single point with band energies, 3 runs (10 atoms, 180 k-points): from 13 s (bands at 45 k-points) to 22 s (bands at 218 k-points) on 16 vCPUs (AMD EPYC), summing to 52 s.", "r²SCAN single point with density of states (10 atoms, 100 k-points, 800-point k-mesh for the density of states): 12 s on 16 vCPUs (AMD EPYC).", "r²SCAN+SOC single point with density of states (10 atoms, 100 k-points, 800-point k-mesh for the density of states): 63 s on 16 vCPUs (AMD EPYC).", "r²SCAN+SOC single point with band energies (10 atoms, 100 k-points, bands at 13 k-points): 27 s on 16 vCPUs (AMD EPYC).", "Together these used 88 vCPU-minutes."]}}